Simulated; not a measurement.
{"formula": "Ca2Mg2Al15", "space_group": "R-3m", "property": "Bader charges", "method": {"name": "r²SCAN, with Bader's analysis of the density", "program": "our DFT code", "known_error": "In our tests on over 100 crystals, our DFT code's and VASP's mean charges of an element differed by 0.01 e in the median, and by about 0.3 e at most, in perchlorates, where our DFT code's match a calculation with all the electrons."}, "notes": ["Sites are numbered by element in the order of the structure's list, and are given only where an element's atoms differ by 0.05 e or more.", "A Bader charge is not an oxidation state: in a salt it's usually smaller, and in an alloy it also counts how the atoms share the space.", "Our own script averages the atoms' charges, and gives any maximum of the density on a bond between two like atoms of a non-metal or metalloid to those atoms.", "Electrons between the atoms, as in an electride, count as an atom's unless the density has a maximum there."], "structure": {"cell": {"a": 9.455, "c": 13.856}, "sites": [["Ca", "6c", 0, 0, 0.3496], ["Mg", "6c", 0, 0, 0.1034], ["Al", "9d", 0.5, 0, 0.5], ["Al", "18f", 0.2948, 0, 0], ["Al", "18h", 0.1645, 0.8355, 0.4849]], "relaxed_in": "r²SCAN", "starting_structure": "a calculated one from the Alexandria database"}, "values": {"mean_charges_e": {"Ca": 1.35, "Mg": 1.51, "Al": -0.38}, "charges_of_unlike_sites_e": {"Al1": -0.57, "Al2": -0.34, "Al3": -0.32}, "mean_basin_volumes_Å3": {"Ca": 14.9, "Mg": 6.6, "Al": 20.9}, "electrons_outside_the_atoms_per_formula_unit": 0.05}, "ground_state": {"method": "r²SCAN", "program": "our DFT code", "energy_above_hull_meV_per_atom": 19, "magnetic_order": "none"}, "notes_on_the_results": {"notes": ["The density has maxima away from the nuclei, whose 0.05 electrons per formula unit belong to no atom."]}, "run_times": {"this_property": ["Our DFT code, r²SCAN single point with Bader charges (19 atoms, 7×7×7 k-mesh): 12 s on 16 vCPUs (AMD EPYC)."]}}